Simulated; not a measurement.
{"step": "Zn(C2H5)2* + RuOF4* → Zn(C2H5)2F* + RuOF3*", "face": "Ru(0001)", "about": "Part of a network of reactions for the thermal atomic layer deposition of Ru on itself. The slab was cut from the crystal at rev-vdW-DF2's lattice (a = 2.711, c = 4.276 Å), and is 6.4 Å thick, with its lowest 50% of atoms held. In rev-vdW-DF2's tests of this slab with Cl, CO and an adatom, a finer k-mesh than the energies' moved an energy of adsorption by up to 0.01 eV (0.5%), a wider cell (where the site was the same) by 0.01 eV (0.6%), and more held layers by 0.07 eV (3.3%), where the percentages are of those energies' mean size.", "method": "Plane-wave PAW DFT in our DFT code. rev-vdW-DF2 made the structures and vibrations, from starts that learned potentials proposed, and r²SCAN+rVV10, optB88-vdW and RPBE are single points on those structures. optB88-vdW is close kin to rev-vdW-DF2, so their agreement shows little, and RPBE has no dispersion, so it binds large fragments too weakly. A star marks what is adsorbed. Each fragment is alone in its cell on a clean face, where a film that grows is crowded and rough. Energies are electronic, with no zero-point energy unless they say so. The slab is Ru64, with its lowest 32 atoms held, in a cell of 1.02 nm² by 25 Å, with a dipole correction. Its k-mesh is 2×2 shifted for structures and 3×3 shifted for energies, which are extrapolated from a Gaussian smearing of 0.2 eV. Each energy had a search for lower electronic states. rev-vdW-DF2's also tested for a magnet, and the other methods have spin only where it found one. Reactants and products are each at their lowest found, and apart, from runs that aren't among those timed here. For a metal complex that any cycle doses, a whole silane, H2, O2, O3 and N2O, that is only among the forms in which it lands from the gas.", "search": "The learned potential PET-MAD began 36 scans and 80 guesses with the bonds half made, and refined the lowest.", "known_errors": ["Against 9 binding energies of H, O and small molecules on Ru, Rh and Ir, derived from measurements, the mean absolute error was 0.33 eV (29% of the mean size) in rev-vdW-DF2, 0.49 (43%) in r²SCAN+rVV10, 0.33 (29%) in optB88-vdW and 0.29 (25%) in RPBE. In rev-vdW-DF2, all of them were too strong. RPBE's error is mostly that of NH₃ and two alkanes, which it binds too weakly or not at all. In rev-vdW-DF2, 7 differences between them of over 0.2 eV (0.61 on average) were 25% off, and 100% had the right sign. So rev-vdW-DF2 missed our pass mark (0.2 eV and 25%, with differences under 50% off and 85% right in sign). Trends between faces are barely tested. No measured case had a halogen, a precursor or a large ligand, or was on Mo or a compound.", "In all 26 whole reactions that were checked against tabulated enthalpies (of metal halides, carbonyls and RuO₄), all four methods put the way from the gaseous precursor to the film too far uphill, by a mean 1.6 to 1.9 eV a molecule (47% to 57% of the mean size). Their spread doesn't show this error, and how it's shared among the steps is unknown.", "A random 162 steps were searched again on PET-MAD alone, about three times as hard and from another seed. In rev-vdW-DF2 its top was over 0.1 eV lower (about 14% of a typical barrier) in 24, and that much higher in 11. Only 10 of the lower ones were converged saddles that lead to the products, and those were at most 0.5 eV lower.", "As a test of the program alone, VASP made r²SCAN+rVV10 single points on the same structures for 1099 steps of smaller fragments without spin. Its barriers differed from our DFT code's by a mean 0.004 eV (0.6% of their mean size), and by at most 0.03."], "outcome": "Its barrier is unknown, which doesn't show that the step is slow. The search with the potential found no path from these reactants to these products.", "notes": ["Zn(C2H5)2* has no energy, as it relaxed to Zn(C2H5)* + C2H5*."], "run_times": ["a search for a fragment's poses with the learned potential PET-MAD (115 atoms): 1,882 s on 16 vCPUs (AMD EPYC).", "a search for a step's saddles with the learned potential PET-MAD (121 atoms): 2,475 s on 16 vCPUs (AMD EPYC)."]}